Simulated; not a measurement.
{"formula": "BaNpS3", "space_group": "Pnma", "property": "relaxed structure and formation energy", "method": {"name": "r²SCAN+rVV10", "program": "dft", "known_error": "On compounds of Pa to Cm in our tests, with or without rVV10, it missed over 50 measured formation enthalpies by 0.07 to 0.08 eV per atom and 147 volumes by 2.2% on average."}, "notes": ["A learned potential took the relaxation's first steps, and DFT finished it. No distortion of lower symmetry was looked for, except any that an order of spins or orbitals brings, so the crystal may be unstable against one.", "The values with spin–orbit coupling rest on a further run, with no atom moved and the spins started along c. All the others leave it out. With Pa to Cm we haven't tested the coupling's effect on the formation energy against measurement, and it can differ much between functionals and between programs.", "The hull is built from a list of measured and predicted phases of these elements, in the same method. Most of those were relaxed by a learned potential and then loosely by DFT, which in a few left the potential's cell as it was.", "In our tests the cohesive energies of Th to Cm missed by up to 1 eV per atom.", "A label such as S1 counts that element's sites, in the structure's order.", "The formation energy is relative to bcc Ba, α-Np and orthorhombic S₈.", "Our list of phases has no other structure of this formula, so none was compared.", "A partly filled 5f shell has several states in r²SCAN, and a calculation can end in one that is up to 0.1 eV per atom above the lowest, with another gap and another ranking of the magnetic orders.", "The moments on neptunium are the spins alone, without the orbital moment, which opposes the spin and is usually as large or larger. The real moments on neptunium, and their order, may be quite different, or they may vanish.", "Neptunium has no stable isotope, so this crystal is radioactive.", "With spin–orbit coupling a gap in r²SCAN+rVV10 is usually too narrow, so it needn't be nearer the real one than the gap without.", "r²SCAN+rVV10 can choose the wrong magnetic order, or give one to a crystal that really has none."], "caution": "Some of these results are doubtful; see the notes after them.", "structure": {"cell": {"a": 7.439, "b": 10.331, "c": 7.202}, "sites": [["Ba", "4c", 0.0594, 0.25, 0.4841], ["Np", "4a", 0, 0, 0], ["S", "4c", 0.4799, 0.25, 0.5866], ["S", "8d", 0.2034, 0.5456, 0.7018]], "relaxed_in": "r²SCAN+rVV10", "before_relaxation": {"source": "a calculated one from the Alexandria database", "space_group": "C2/c", "cell": {"a": 12.71, "b": 7.284, "c": 12.693, "beta": 108.35}, "sites": [["Ba", "8f", 0.1314, 0.243, 0.6312], ["Np", "4c", 0.25, 0.25, 0], ["Np", "4e", 0, 0.2517, 0.25], ["S", "8f", 0.0822, 0.2468, 0.0822], ["S", "8f", 0.1476, 0.496, 0.8495], ["S", "8f", 0.15, 0.0042, 0.353]]}}, "values": {"formation_energy_eV_per_atom": -2.157, "energy_above_hull_meV_per_atom": 0, "cohesive_energy_eV_per_atom": 5.43, "band_gap_eV": 0.8, "gap_is_direct": true, "least_direct_gap_eV": 0.8, "density_g_per_cm3": 5.65, "volume_Å3_per_atom": 27.68, "magnetic_order": "ferromagnetic", "kind_of_order_is_decided_in_this_method": false, "net_moment_μB_per_formula_unit": 3.0, "formation_energy_with_spin_orbit_eV_per_atom": -2.153, "band_gap_with_spin_orbit_eV": 0.65, "dimensions_of_bonding": 3, "is_polar": false, "nearest_neighbours_Å": {"Np–S": 2.66, "Ba–S": 3.15}, "neighbours": {"Ba": "8 S at 3.15 to 3.60 Å [1 more S at 4.15 Å]", "Np": "6 S (2 at 2.66, 2 at 2.67 and 2 at 2.68 Å) [NpS₆ octahedron]", "S1": "2 Np at 2.66 Å (152° apart) and 2 Ba at 3.15 and 3.21 Å", "S2": "2 Np at 2.67 and 2.68 Å (151° apart) and 3 Ba (1 at 3.17, 1 at 3.42 and 1 at 3.60 Å)"}, "lowest_mixture_of_other_formulas": [{"formula": "BaNp2S5", "space_group": "P2_1/c", "share_of_atoms": 0.686, "formation_energy_eV_per_atom": -2.062, "structure_is_by_analogy": true}, {"formula": "Ba4NpS6", "space_group": "R-3c", "share_of_atoms": 0.314, "formation_energy_eV_per_atom": -2.325, "structure_is_by_analogy": true}], "energy_above_that_mixture_meV_per_atom": -13}, "notes_on_the_results": {"notes": ["Opposed spins lay about as low or lower in the rougher runs, and that order may not have been relaxed in the structure by which parallel spins then gained, so the kind of order isn't decided.", "The crystal's relaxation began in space group C2/c with 20 atoms in the primitive cell, and ended within 0.03 Å of the higher symmetry of space group Pnma.", "Through its 8 S, Ba shares faces with 2 Np, edges with 4 Ba and 4 Np, and corners with 6 Ba and 2 Np. Through its 6 S, Np shares faces with 2 Ba, edges with 4 Ba, and corners with 2 Ba and 6 Np (Np–S–Np 151 to 152°).", "The relaxed crystal is itself among the listed phases, one built by analogy with a form of BaUS₃.", "The band gap is direct, at Γ. Both edges of the gap belong to the majority spin. r²SCAN puts the filled 5f levels of neptunium too high and the empty ones too low, so the real gap may be much wider than r²SCAN's."]}, "run_times": {"relaxation_and_ground_state": ["The learned potential PET-OMat, first guess at the structure, which DFT may not use (20 atoms): 6 s on 4 vCPUs (AMD EPYC).", "r²SCAN+rVV10 single point, 31 runs (spin-polarised): from 40 s (20 atoms, 24 k-points, light settings) to 22 min (40 atoms, 36 k-points) on 16 vCPUs, summing to 2.4 h.", "r²SCAN+rVV10 single point (20 atoms, 24 k-points, light settings): 1.7 min on 4 vCPUs (Intel Xeon).", "r²SCAN+rVV10 relaxation, 11 runs (spin-polarised): from 77 s (20 atoms, 72 k-points, 2 steps) to 29 min (40 atoms, 16 k-points, 9 steps) on 16 vCPUs, summing to 2.3 h.", "r²SCAN+rVV10 relaxation, 4 runs (spin-polarised): from 13 min (20 atoms, 72 k-points, 5 steps) to 2.8 h (40 atoms, 16 k-points, 31 steps) on 32 vCPUs (Intel Xeon), summing to 3.9 h.", "r²SCAN+rVV10 relaxation, with its SCF unconverged (40 atoms, 16 k-points, spin-polarised): 12 min on 16 vCPUs (Intel Xeon).", "r²SCAN+rVV10 single point with band energies, 3 runs (20 atoms, spin-polarised): from 80 s (72 k-points, bands at 71 k-points) to 5.0 min (24 k-points, bands at 17 k-points) on 16 vCPUs, summing to 11 min.", "r²SCAN+rVV10+SOC single point with band energies, 2 runs (20 atoms, 24 k-points): 13 min (bands at 17 k-points) and 42 min (with a search for the band edges over many further k-points) on 16 vCPUs (Intel Xeon).", "Together these used 223 vCPU-hours."]}}